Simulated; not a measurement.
{"formula": "Mg3Ti2Al18", "space_group": "Fd-3m", "property": "electric field gradients and quadrupole couplings", "method": {"name": "r²SCAN", "program": "dft", "known_error": "In our tests on 74 crystals, 83 quadrupole couplings of various elements lay typically 10% from the measured ones, and within 25% four times in five, though small ones can be far off."}, "notes": ["The gradients are for atoms at rest. Vzz is the tensor's principal value of largest size. A coupling is the size of eQVzz/h, for the isotope's tabulated quadrupole moment Q (Stone, IAEA, INDC(NDS)-0833, 2021). A site's number counts its element's sites in the structure's order."], "caution": "Some of these results are doubtful; see the notes after them.", "structure": {"origin_choice": 2, "cell": {"a": 14.657}, "sites": [["Mg", "8a", 0.125, 0.125, 0.125], ["Mg", "16c", 0, 0, 0], ["Ti", "16d", 0.5, 0.5, 0.5], ["Al", "48f", 0.4865, 0.125, 0.125], ["Al", "96g", 0.0589, 0.0589, 0.3253]], "relaxed_in": "r²SCAN", "starting_structure": "a calculated one from the Materials Project"}, "values": {"sites": {"Mg1": {"Vzz_1e21_V_per_m2": 0.0}, "Mg2": {"Vzz_1e21_V_per_m2": 0.15, "asymmetry": 0.0, "isotope": "25Mg", "quadrupole_coupling_size_MHz": 0.73, "highest_NQR_line_MHz": 0.219}, "Ti": {"Vzz_1e21_V_per_m2": -2.22, "asymmetry": 0.0, "isotope": "49Ti", "quadrupole_coupling_size_MHz": 13.2, "highest_NQR_line_MHz": 2.83}, "Al1": {"Vzz_1e21_V_per_m2": -3.92, "asymmetry": 0.17, "Vzz_axis": "along ⟨110⟩ (towards a neighbouring Ti)", "isotope": "27Al", "quadrupole_coupling_size_MHz": 13.9, "highest_NQR_line_MHz": 4.14}, "Al2": {"Vzz_1e21_V_per_m2": 1.57, "asymmetry": 0.28, "Vzz_axis": "along ⟨110⟩", "isotope": "27Al", "quadrupole_coupling_size_MHz": 5.56, "highest_NQR_line_MHz": 1.64}}}, "ground_state": {"method": "r²SCAN", "program": "dft", "energy_above_hull_meV_per_atom": 0, "magnetic_order": "none"}, "notes_on_the_results": {"notes": ["By Löwdin's projections, Al1's p orbital along the axis of Vzz holds 0.84 electrons, and the two across it 0.65 each on average; Al2's p orbital along the axis of Vzz holds 0.76 electrons, and the two across it 0.80 each on average. These counts move charge from anions to cations, so they compare only between sites with like neighbours, and to about 0.03 electron. In our tests an imbalance of under 0.2 electron followed the gradient poorly.", "At Mg2 and Ti, a coarser mesh of k-points may change the gradient by up to a quarter, or by 0.04 × 10²¹ V/m² where it is small."]}, "run_times": {"this_property": ["r²SCAN single point with electric field gradients, 2 runs (46 atoms): 9 s (5×5×5 k-mesh) and 9 s (4×4×4 k-mesh) on 16 vCPUs (AMD EPYC).", "r²SCAN single point (46 atoms, 5×5×5 k-mesh): 13 s on 16 vCPUs (AMD EPYC).", "Together these used 8.3 vCPU-minutes."]}}